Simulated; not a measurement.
{"formula": "LaFeNiSi2", "space_group": "I-4m2", "property": "magnetic ordering temperature, exchange couplings and magnons", "method": {"name": "r²SCAN linear response, with a classical Monte Carlo", "program": "The DFT code and UppASD 6.0.2"}, "notes": ["The spins are turned slightly, with all the electrons free to relax, and the energy is mapped on E = −Σ J e·e over pairs of unit vectors, so a positive J favours parallel spins.", "The model leaves out anisotropy, which can hold a collinear order against a small gain.", "The Curie–Weiss temperature is much rougher than an ordering temperature, and can have the wrong sign where couplings compete.", "A coupling's neighbours are the number of such pairs that an atom of its first site has, on average.", "The remaining notes are on the crystal's structure and ground state.", "r²SCAN puts the magnetic metals Cr, Fe and Co too low in energy beside many of their compounds, so one that has been made can seem unstable, most of all where that element is among its competing phases.", "r²SCAN can give a metal moments that are too large, or that the real one lacks, and can choose the wrong order."], "caution": "Some of these results are doubtful; see the notes after them.", "values": {"neel_temperature_K": null, "mean_field_temperature_K": null, "curie_weiss_temperature_K": 27, "model_keeps_the_order": false, "magnon_bandwidth_meV": null, "mean_spins_with_what_they_induce_μB": {"Fe": 2.42}, "chief_couplings": [{"pair": "Fe–Fe", "distance_Å": 4.11, "neighbours": 4, "spins": "opposed", "J_meV": -18.5}, {"pair": "Fe–Fe", "distance_Å": 5.72, "neighbours": 4, "spins": "opposed", "J_meV": 4.3}, {"pair": "Fe–Fe", "distance_Å": 5.72, "neighbours": 4, "spins": "parallel", "J_meV": 2.6}, {"pair": "Fe–Fe", "distance_Å": 5.82, "neighbours": 2, "spins": "parallel", "J_meV": 20.4}, {"pair": "Fe–Fe", "distance_Å": 5.82, "neighbours": 2, "spins": "parallel", "J_meV": 13.0}, {"pair": "Fe–Fe", "distance_Å": 8.16, "neighbours": 8, "spins": "parallel", "J_meV": -0.7}, {"pair": "Fe–Fe", "distance_Å": 8.16, "neighbours": 8, "spins": "opposed", "J_meV": 0.2}, {"pair": "Fe–Fe", "distance_Å": 8.23, "neighbours": 4, "spins": "parallel", "J_meV": -1.1}, {"pair": "Fe–Fe", "distance_Å": 9.2, "neighbours": 4, "spins": "opposed", "J_meV": -1.1}, {"pair": "Fe–Fe", "distance_Å": 9.2, "neighbours": 4, "spins": "opposed", "J_meV": -0.7}]}, "structure": {"cell": {"a": 4.114, "c": 9.845}, "sites": [["La", "2a", 0, 0, 0], ["Fe", "2c", 0, 0.5, 0.25], ["Ni", "2d", 0, 0.5, 0.75], ["Si", "4e", 0, 0, 0.3641]], "relaxed_in": "r²SCAN", "starting_structure": "a calculated one from the Alexandria database"}, "ground_state": {"method": "r²SCAN", "program": "dft", "energy_above_hull_meV_per_atom": 34, "magnetic_order": "antiferromagnetic"}, "notes_on_the_results": {"notes": ["In this calculation it is a metal.", "All of one atom's couplings add up to: Fe +133 meV. In such a sum each counts as positive where it favours this order. The model fades them out between 12 and 24 Å, and each sum is of the faded ones, though the chief couplings are given whole. Pairs that the crystal's symmetry relates have different couplings in this order, which no Heisenberg model on a rigid lattice would give. The couplings are therefore averaged, and then add up to: Fe +148 meV. In the model, parallel spins lie 71 meV per spin above this order, with the structure held.", "In the model this order is stable against every small turn, so no spiral, canting or other order lies lower. That is for the averaged couplings. With those that were calculated, a small turn lowers this order's energy markedly, so a canted state or another order may lie lower.", "In a classical Monte Carlo (UppASD) it orders at 401 K, against 572 K in mean field.", "Magnons, by UppASD's linear spin-wave theory without anisotropy: their band is 186 meV wide, and long waves travel at 49 km/s in the fastest direction. The long waves' speed in the slowest direction couldn't be settled. The higher magnons would be broadened by the electrons' spin flips.", "Since the couplings that were calculated leave this order far from stable, neither its ordering temperatures nor its magnons count as values.", "The response is on a k-mesh of 675 points, with a smearing of 0.1 eV.", "A metal's distant couplings converge slowly. In our test on 142 metals of up to 16 atoms, by the force theorem, a k-mesh 1.5 times as fine, with the couplings faded out by 36 Å, changed the mean-field temperature by a median 1%. It changed those stiffnesses and magnon speeds that we would give as values by a median 3%, and one in ten by over 14%, and it reversed the order's stability against small turns in 9 of the metals."]}, "run_times": {"this_property": ["r²SCAN single point (10 atoms, 96 k-points, spin-polarised, light settings): 11 s on 4 vCPUs (AMD EPYC).", "r²SCAN single point with exchange couplings (10 atoms, 675 k-points, spin-polarised): 6.4 min on 16 vCPUs (Intel Xeon).", "UppASD, classical Heisenberg Monte Carlo temperature scan with the model's ground state and spin waves (2 spins and 716 couplings per cell, supercells of some thousands of spins): 5.4 min on 2 vCPUs (Intel Xeon).", "Together these used 1.9 vCPU-hours."]}}